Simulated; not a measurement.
{"formula": "Zn3Sn2O7", "space_group": "Cmc2_1", "property": "surface energy and band edges", "of": {"face": "(1 0 0)", "termination": "ZnO, with O at 1.30 Å beneath it as cut"}, "method": {"name": "r²SCAN on a slab, with HSE06 for the band edges that are marked so", "program": "dft", "known_error": "In our tests on ten faces, ionisation energies were on average 0.4 eV off in HSE06 and 0.8 in r²SCAN, and up to 1.1 and 1.7 too low (MgO), and seven faces' affinities 0.3 and 0.4 eV off on average, and up to 0.9 and 1.2; the surface energy is untested."}, "notes": ["The band edges are the crystal's own, and leave out the face's states in the gap.", "The cut breaks 14.1 Zn–O (1.98 Å) bonds per nm², for the two new faces together.", "The slab is bare and stoichiometric. A learned potential (PET-OMat) chose its cut and starting positions, from which r²SCAN relaxed it, with its middle held. A reconstruction may have been missed.", "The values leave out spin–orbit coupling.", "The remaining notes are on the crystal's structure and ground state.", "The gap of an oxide of Zn, Cd, In or tetravalent Sn in r²SCAN is often half the real one."], "structure": {"cell": {"a": 18.785, "b": 5.327, "c": 5.312}, "sites": [["Zn", "4a", 0, 0.2465, 0], ["Zn", "8b", 0.2045, 0.2764, 0.0667], ["Sn", "8b", 0.1038, 0.2473, 0.5294], ["O", "4a", 0, 0.1204, 0.6242], ["O", "8b", 0.0745, 0.4185, 0.2014], ["O", "8b", 0.1358, 0.0826, 0.8558], ["O", "8b", 0.2056, 0.3692, 0.4386]], "relaxed_in": "r²SCAN", "starting_structure": "a calculated one from the Alexandria database", "slab": {"atoms": 72, "thickness_A": 28.2, "surface_cell": {"a": 5.31, "b": 5.33, "gamma": 90.0}}}, "values": {"surface_energy_J_per_m2": 1.17, "ionisation_energy_eV": 6.72, "electron_affinity_eV": 4.83, "ionisation_energy_hse06_eV": 7.46, "electron_affinity_hse06_eV": 4.46, "gap_at_face_eV": 1.63, "filled_surface_states_above_valence_top_eV": 0.25, "tensile_surface_stress_averaged_over_directions_N_per_m": -0.9, "outer_atoms_move_out_from_slab_middle_A": {"Zn": -0.21, "O": -0.03}}, "ground_state": {"method": "r²SCAN", "program": "dft", "energy_above_hull_meV_per_atom": 55, "magnetic_order": "none"}, "run_times": {"this_property": ["The learned potential PET-OMat, first guess at the structure, which DFT may not use (24 atoms): 8 s on 4 vCPUs (Intel Xeon).", "The learned potential PET-OMat, screening and relaxations of candidate slabs, 4 runs (at most 128 atoms): from 92 s (1 face) to 9.8 min (14 faces) on 16 vCPUs, summing to 17 min.", "r²SCAN relaxation in a fixed cell, 4 runs (cell with vacuum): from 21 s (48 atoms, 16 k-points, 4 steps) to 2.2 min (72 atoms, 16 k-points, 5 steps) on 16 vCPUs, summing to 3.6 min.", "r²SCAN single point, 8 runs: from 16 s (24 atoms, 48 k-points) to 7.0 min (24 atoms, 825 k-points) on 4 vCPUs, summing to 11 min.", "r²SCAN single point, 8 runs: from 41 s (72 atoms, 16 k-points, cell with vacuum) to 14 min (120 atoms, 55 k-points, cell with vacuum) on 16 vCPUs (Intel Xeon), summing to 25 min.", "r²SCAN single point with band energies, 2 runs (72 atoms, cell with vacuum): 50 s (16 k-points, bands at 28 k-points) and 1.8 min (12 k-points, bands at 18 k-points) on 16 vCPUs.", "r²SCAN single point with band energies, 2 runs (24 atoms, bands at 1 k-point): 19 s (32 k-points) and 26 s (36 k-points) on 4 vCPUs (Intel Xeon).", "HSE06 single point with band energies (24 atoms, 36 k-points, bands at 2 k-points): 47 s on 16 vCPUs (Intel Xeon).", "HSE06 single point, 2 runs (48 atoms, cell with vacuum): 58 s (9 k-points) and 3.4 min (6 k-points) on 16 vCPUs.", "Together these used 15 vCPU-hours.", "These runs were for 4 cuts of its faces together."]}}